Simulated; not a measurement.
{"formula": "AgB4O6F", "space_group": "C2", "property": "spontaneous polarisation and its reversal", "method": {"name": "r²SCAN, by the Berry phase along a path from a relaxed non-polar structure, at 0 K", "program": "The DFT code, with our own scripts for that structure, the path, the branch and the barrier", "known_error": "No measurement tests this route's polarisation, but those of 22 ferroelectric phases were typically 28% from the measured ones in our tests."}, "notes": ["The polarisation by this route is the change from the reference, a non-polar structure halfway to the reversed crystal, on the one branch that the Berry phase follows over 7 points of a path from there to the crystal, which are interpolated and not relaxed. It is the charge that this route carries, and one that moves other atoms, or turns whole molecules, can give another size or the opposite sign.", "The reference was relaxed with its symmetry held, and is given with its own axes, origin and order of sites.", "The remaining notes are on the crystal's structure and ground state.", "r²SCAN puts Cu's and Ag's filled d levels too high, so such a compound's gap is typically 0.8 to 1.5 eV too narrow, and can close."], "caution": "Some of these results are doubtful; see the notes after them.", "values": {"spontaneous_polarisation_μC_per_cm2": null, "switching_barrier_upper_bound_meV_per_atom": 506, "polar_well_depth_upper_bound_meV_per_atom": 115, "ideal_switching_field_upper_bound_MV_per_cm": null, "polarisation_by_this_route_μC_per_cm2": 1.4, "its_components_along_the_axes_μC_per_cm2": {"b": -1.4}, "quanta_between_branches_μC_per_cm2": {"b": 37.9}, "shifts_along_the_polarisation_Å": {"Ag": 0.06, "B1": 0.16, "B2": 0.11, "B3": -0.21, "B4": -0.03, "O1": -0.17, "O2": -0.05, "O3": -0.68, "O4": 0.27, "O5": 0.24, "O6": 0.39, "F": 0.0}, "reference_band_gap_eV": 3.35, "reference_energy_above_the_crystal_meV_per_atom": 115, "reference_structure": {"space_group": "C2/m", "cell": {"a": 11.918, "b": 7.031, "c": 9.597, "beta": 118.7}, "sites": [["Ag", "4i", 0.1324, 0, 0.1743], ["B", "4i", 0.1203, 0, 0.8025], ["B", "4i", 0.3914, 0, 0.6094], ["B", "8j", 0.0873, 0.3268, 0.7087], ["O", "4i", 0.0686, 0, 0.8958], ["O", "4i", 0.3501, 0, 0.276], ["O", "8j", 0.0442, 0.3307, 0.3549], ["O", "8j", 0.1558, 0.167, 0.7518], ["F", "4i", 0.2656, 0, 0.5377]]}}, "structure": {"cell": {"a": 11.402, "b": 6.558, "c": 7.847, "beta": 109.31}, "sites": [["Ag", "4c", 0.1473, 0, 0.2229], ["B", "4c", 0.0604, 0.3124, 0.8246], ["B", "4c", 0.0968, 0.6654, 0.7868], ["B", "4c", 0.12, 0.5416, 0.2919], ["B", "4c", 0.1935, 0.0142, 0.8103], ["O", "4c", 0.0259, 0.7049, 0.2621], ["O", "4c", 0.0622, 0.3484, 0.2103], ["O", "4c", 0.0995, 0.1132, 0.8526], ["O", "4c", 0.1419, 0.468, 0.8283], ["O", "4c", 0.1873, 0.8058, 0.7982], ["O", "4c", 0.2127, 0.617, 0.2182], ["F", "4c", 0.1742, 0.5094, 0.4796]], "relaxed_in": "r²SCAN", "starting_structure": "a guess, made by putting other elements into another crystal's structure, and relaxing or resizing it with learned potentials"}, "ground_state": {"method": "r²SCAN", "program": "dft", "energy_above_hull_meV_per_atom": 1, "magnetic_order": "none"}, "notes_on_the_results": {"notes": ["The polarisation is given as this route's and not as the crystal's, since the route breaks covalent bonds of B and O, and so doesn't show that a field could reverse the crystal.", "The shifts of the crystal's sites run from the reference to the crystal, and are measured from the mean of the F atoms. The largest shift in any direction is 1.49 Å, of O.", "The path has a hump, 38% of the way from the crystal to the reference. It may be far smaller or absent on a better path, and another route could be easier. Without the hump, the barrier would be the reference's own height.", "No switching field is given, since that needs a clear barrier, and a polarisation that is sizeable and grows steadily all along the path.", "The path has a gap at every point that was calculated.", "The search went on to far references, which take a large shear, or a shift of over 1.2 Å for some atom or 0.56 Å as a root mean square, but any that DFT was given couldn't be relaxed, or changed too far as it relaxed."]}, "run_times": {"this_property": ["r²SCAN relaxation, 5 runs (24 atoms): from 8 s (30 k-points, 2 steps) to 31 s (32 k-points, 20 steps) on 16 vCPUs (AMD EPYC), summing to 87 s.", "r²SCAN single point with band energies, 2 runs (24 atoms, 30 k-points): 8 s (bands at 18 k-points) and 11 s (bands at 48 k-points) on 16 vCPUs (AMD EPYC).", "r²SCAN single point with Berry-phase polarisation, 7 runs (24 atoms, 4×4×4 k-mesh): 59 to 83 s each on 4 vCPUs (AMD EPYC), summing to 8.3 min.", "r²SCAN single point (24 atoms, 144 k-points): 28 s on 4 vCPUs (AMD EPYC).", "Together these used 64 vCPU-minutes."]}}